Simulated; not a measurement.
{"formula": "Zr5Sn3", "space_group": "P6_3/mcm", "property": "relaxed structure and ground state", "method": {"name": "r²SCAN+D4", "program": "dft", "in_general": "The crystal is relaxed with density functional theory in a plane-wave PAW code, using r²SCAN+D4, with spin. That is r²SCAN, a meta-GGA functional, with the D4 correction for dispersion forces. DFT starts from a learned potential's guess (PET-MAD or PET-OMat) where that lies near the starting structure, and from the starting structure too where the guess goes far. A few collinear magnetic orders are tried wherever a moment survives, and the relaxation keeps the starting symmetry unless such an order lowers it. All this is at 0 K, for perfectly ordered crystals, without zero-point energy, spin–orbit coupling or a Hubbard U. D4 adds an attraction between pairs of atoms, whose strength goes by their elements, their numbers of neighbours and their estimated charges, and a term for triples. For many elements the pairs' strength can change abruptly with the number of neighbours, which put steps of up to 40 meV per atom in the energies of their measured crystals as we scaled the cells. Such steps turned up with Be, Na, Mg, K, Ca, Cr, Mn, Fe, Co, Ni, Rb, Sr, Tc, Ru, Pd, In, Sn, Cs, Ba, Eu, Re, Os, Tl and Pb, though seldom with some of them. Smaller ones, of up to about 7 meV per atom, also turned up with some of the other elements, most often Mo and W.", "caveats": ["Grey tin, the reference for Sn, really lies about 0.02 eV per atom below white tin, the metal (Mehl et al., arXiv:2010.07168), and r²SCAN makes that 0.13. So a metal's formation energy can be about 0.1 eV too high for each Sn atom, as our fit to measured intermetallics also finds, with a wide scatter. That changes its energy above competing phases only as far as elemental Sn is one of those competing phases."]}, "notes": ["Grey tin, the reference for Sn, really lies about 0.02 eV per atom below white tin, the metal (Mehl et al., arXiv:2010.07168), and r²SCAN makes that 0.13. So a metal's formation energy can be about 0.1 eV too high for each Sn atom, as our fit to measured intermetallics also finds, with a wide scatter. That changes its energy above competing phases only as far as elemental Sn is one of those competing phases.", "The dispersion term of r²SCAN+D4 can change abruptly with an atom's number of neighbours. As we scaled measured crystals' cells, this put steps of up to 7 meV per atom in the energies of some with Sn. We didn't check this crystal or its elements' references for such a step. One could make its cell and energy wrong."], "values": {"volume_Å3_per_atom": 22.64, "density_g_per_cm3": 7.45, "formation_energy_eV_per_atom": -0.65, "band_gap_eV": 0.0, "magnetic_order": "none"}, "structure": {"cell": {"a": 8.506, "c": 5.782}, "sites": [["Zr", "4d", "1/3", "2/3", 0], ["Zr", "6g", 0.248, 0, 0.25], ["Sn", "6g", 0.6088, 0, 0.25]], "relaxed_in": "r²SCAN+D4", "starting_structure": "a calculated one from the Materials Project", "before_relaxation": {"space_group": "P6_3/mcm", "cell": {"a": 8.524, "c": 5.798}, "sites": [["Zr", "4d", "1/3", "2/3", 0], ["Zr", "6g", 0.2493, 0, 0.25], ["Sn", "6g", 0.6092, 0, 0.25]]}}, "notes_on_the_results": {"notes": ["Relaxed Zr₅Sn₃: space group P6_3/mcm, 16 atoms in the primitive cell, 22.64 Å³ per atom, 7.45 g/cm³", "Neighbours: Zr1 has 8 Zr (2 at 2.89 and 6 at 3.57 Å) and 6 Sn at 3.00 Å. Zr2 has 5 Sn (2 at 2.92, 1 at 3.07 and 2 at 3.14 Å) and 10 Zr (4 at 3.57, 4 at 3.58 and 2 at 3.65 Å). Sn has 9 Zr at 2.92 to 3.14 Å and 2 Sn at 3.43 Å.", "Formation energy: −0.650 eV per atom, from ω-Zr (space group P6/mmm; r²SCAN+D4 puts this form 13 meV per atom lower than hcp Zr) and grey Sn (space group Fd-3m).", "Magnetism: no moments. No lower state came from starting with parallel or opposed spins.", "Band gap (r²SCAN+D4): none, so it is a metal. The density of states at the Fermi level, averaged over about 0.1 eV, is 0.48 per eV per atom."]}, "run_times": {"this_calculation": ["r²SCAN+D4 single point, 9 runs (16 atoms): from 10 s (96 k-points, light settings) to 3.0 min (96 k-points, spin-polarised, light settings) on 4 vCPUs, summing to 8.5 min.", "r²SCAN+D4 single point, 3 runs (16 atoms, 96 k-points, spin-polarised, light settings): 36 to 41 s each on 16 vCPUs (AMD EPYC), summing to 1.9 min.", "r²SCAN+D4 relaxation (16 atoms, 175 k-points, 5 steps): 18 s on 16 vCPUs (AMD EPYC).", "r²SCAN+D4 single point with band energies (16 atoms, 175 k-points, bands at 78 k-points): 11 s on 16 vCPUs (AMD EPYC).", "Together these used 72 vCPU-minutes."]}}